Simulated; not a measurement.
{"formula": "Ta2NbRh9", "space_group": "P4/mmm", "property": "vacancy", "of": {"defect": "Nb vacancy", "charge": 0}, "method": {"name": "r²SCAN supercell, relaxed in a fixed cell", "program": "dft", "known_error": "In 25 pure metals the vacancy's energy was 0.3 eV from the measured one on average and up to 1.1 eV off; no alloy or metallic compound was checked, and of magnetic compounds only two oxides, whose O vacancies were 0.3 and 0.9 eV too high."}, "notes": ["It is in a supercell of 96 atoms that repeats every 10.9 Å.", "In the compound the chemical potential of Nb is at most its element's, and wherever it is lower, the vacancy costs less by as much.", "The values leave out spin–orbit coupling."], "structure": {"cell": {"a": 3.865, "c": 11.591}, "sites": [["Ta", "2g", 0, 0, 0.3334], ["Nb", "1a", 0, 0, 0], ["Rh", "1c", 0.5, 0.5, 0], ["Rh", "2e", 0, 0.5, 0.5], ["Rh", "2h", 0.5, 0.5, 0.3335], ["Rh", "4i", 0, 0.5, 0.167]], "relaxed_in": "r²SCAN", "starting_structure": "a calculated one from the Alexandria database"}, "values": {"formation_energy_with_its_atom_put_in_its_element_eV": 4.32, "the_same_with_no_atom_moved_eV": 4.46, "element_as": "bcc Nb (space group Im-3m)", "change_of_net_moment_muB": 0.0}, "ground_state": {"method": "r²SCAN", "program": "dft", "energy_above_hull_meV_per_atom": 2, "magnetic_order": "none"}, "notes_on_the_results": {"notes": ["Relaxing moves the nearest atoms: 12 Rh by 0.01 Å inwards.", "A learned potential (PET-OMat) gave DFT its first guess, and found no other low minimum by pushing the atoms around this vacancy."]}, "run_times": {"this_property": ["The learned potential PET-OMat, relaxations of a supercell with a vacancy (95 atoms, 1 defect position): 30 s on 16 vCPUs (AMD EPYC).", "r²SCAN relaxation in a fixed cell, 2 runs (3×3×3 k-mesh, 4 steps): 27 s (96 atoms) and 36 s (95 atoms) on 16 vCPUs (AMD EPYC).", "r²SCAN single point, 4 runs (95 atoms): from 27 s (3×3×3 k-mesh) to 1.7 min (108 k-points) on 16 vCPUs (AMD EPYC), summing to 4.7 min.", "r²SCAN single point, 2 runs (12 atoms): 10 s (216 k-points) and 27 s (864 k-points) on 4 vCPUs.", "Together these used 1.7 vCPU-hours.", "Its runs, timed or not, include those on the perfect crystal, but not any shared ones behind its element's energy."]}}